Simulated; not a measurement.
{"formula": "Ag2Cd3P10", "space_group": "R3m", "property": "point defect", "of": {"defect": "interstitial H"}, "method": {"name": "r²SCAN supercell at one k-point, searched from several starting structures in PBEsol, corrected for its size, and set against HSE06's band edges", "program": "VASP 6.6.1, with our DFT code for the band edges and the permittivity, and pydefect 0.10.1 for the correction"}, "notes": ["Charges from +1 to −1 were calculated, in a supercell of 60 atoms whose images lie 10.8 Å apart. There, at one mean-value k-point, away from Γ, VASP relaxed eleven defect structures with PBEsol, and then, with r²SCAN, the best at each charge that the defect held. A relaxation stops, often at its first step in the second functional, once it is predicted to gain under 4 meV more in the first or 8 meV in the second, and that gain is counted. One that runs out of steps may have up to 50 meV left. The size correction (after Kumagai and Oba) uses a static permittivity of 12.7 to 12.9 by axis.", "H₂ is taken as no richer than at 1000 K and 1 bar, and all else is at 0 K.", "Only its likeliest places were calculated, so a lower one may have been missed. Only the nearest neighbours are listed, so longer bonds may be left out.", "The remaining notes are on the crystal's structure and ground state.", "The gap in r²SCAN is typically 20 to 30% too narrow, by our tests."], "values": {"host_band_gap_eV": 1.53, "stable_charges": [1, -1], "transition_levels": [{"charges": "+1/-1", "above_valence_band_eV": 1.06, "below_conduction_band_eV": 0.46}], "formation_energy_with_fermi_level_at_valence_band_top_eV": {"+1": 0.78, "-1": 2.91}, "formation_energy_with_fermi_level_in_mid_gap_eV": 1.54, "growth_for_these_energies": {"favours_the_defect": "most", "chemical_potentials_from_elements_at_0_K_eV": {"H": -0.71}, "in_equilibrium_with": ["H₂ gas at 1000 K and 1 bar"]}}, "structure": {"cell": {"a": 7.642, "c": 18.471}, "sites": [["Ag", "3a", 0, 0, 0], ["Ag", "3a", 0, 0, 0.4004], ["Cd", "9b", 0.1288, 0.8712, 0.8713], ["P", "3a", 0, 0, 0.5343], ["P", "9b", 0.1598, 0.8402, 0.7293], ["P", "9b", 0.1773, 0.8227, 0.2408], ["P", "9b", 0.1782, 0.8218, 0.3592]], "relaxed_in": "r²SCAN", "starting_structure": "a guess, made by putting other elements into another crystal's structure, and relaxing or resizing it with learned potentials"}, "ground_state": {"method": "r²SCAN", "program": "our DFT code", "energy_above_hull_meV_per_atom": 0, "magnetic_order": "none"}, "notes_on_the_results": {"notes": ["Aligned by the mean electrostatic potential, HSE06's valence-band top lies 0.24 eV below r²SCAN's, and its conduction-band bottom 0.08 eV above r²SCAN's, whose gap is 1.20 eV with the supercell's settings. Unless it is said below, a deep level stays put while those edges move, so its depth changes by that edge's shift.", "The level (+1/−1) takes more than one electron at once (negative U), and there the charge 0 lies 0.44 eV higher by a hydrogen-like estimate.", "At a charge of +1, it has 1 P at 1.42 Å. At a charge of −1, it has 1 P at 1.45 Å.", "H is bonded at −1 as it is at +1, so it isn't a hydride there, and the two electrons are on the host."], "on_the_method": {"known_error": "This sort of defect wasn't checked systematically, but donors' levels deeper than 0.1 eV were 0.4 eV from measured ones on average, and anion vacancies' 0.6 eV; formation energies were 0.5 eV off for Schottky and Frenkel pairs, nearly all in halides, and a like calculation of neutral oxygen vacancies was 0.8 eV off."}}, "run_times": {"this_property": ["Our DFT code, r²SCAN single point (15 atoms, 3×3×3 k-mesh): 4 s on 4 vCPUs (AMD EPYC).", "Our DFT code, HSE06 single point with band energies (15 atoms, 4×4×4 k-mesh, bands at 1 k-point): 99 s on 16 vCPUs (Intel Xeon).", "Our DFT code, r²SCAN single point with band energies (15 atoms, 4×4×4 k-mesh, bands at 4 k-points): 8 s on 4 vCPUs (AMD EPYC).", "Our DFT code, r²SCAN DFPT Γ-point phonons, permittivity and Born charges with their ground state (15 atoms, 4×4×4 k-mesh, further k-points of its own for the field's response): 64 s on 16 vCPUs (Intel Xeon).", "pydefect, finite-size charge corrections, 11 runs: 2 s each on 4 vCPUs (Intel Xeon), summing to 22 s.", "Its runs, timed or not, include those on the perfect crystal, and any on an element, but not those behind its hull of competing phases."]}}